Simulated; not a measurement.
{"material": "amorphous SiO₂/largely crystalline HfO₂ with an oxide layer of 50% Lu and 50% Sc", "family": "dipole layers between amorphous silica and largely crystalline hafnia", "design": {"dopant": "Sc", "codopant": "Lu", "share": 50}, "added_cations_1e14_per_cm2": {"Lu": 3.63, "Sc": 3.63}, "method": "Learned potentials made this structure. NEP89 quenched the two films, and PET-MAD relaxed them, and then, with every mass set to 25 u, melted the middle of the stack at 5000 K, held it at 3200 K for 4.5 ps, cooled it to 1400 K in 9 ps and then to 100 K, and relaxed it. r²SCAN at 500 eV (PAW, Γ point, dipole correction) then relaxed it for up to 12 steps, towards 0.12 eV/Å. Atoms tagged 0 stayed where the potentials put them, and those tagged 2 moved as one body. The undoped stacks' and crystalline oxides' values were calculated beforehand in the DFT code, with the same PAW files. A threshold shift is the vacuum step of a blank, which is the same stack with a layer of HfO₂, less this stack's.", "check_against_measurements": "This method missed its check: for six elements, differences between mean shifts were 0.32 V off, where 0.25 was allowed and predicting no change gives 0.44. That supports a large change's direction, and not its size. The other quantities are unchecked. No measured shift was compared for Lu. Measured with Sc alone, in other stacks: −0.05 V for a whole film of its oxide, with fixed charge taken out (Adachi et al., ECS Transactions 11(4), 157, 2007).", "limits": "There is no silicon channel, gate metal or fixed charge, and the layer was put at the interface by hand. The potentials have no explicit long-range electrostatics. PET-MAD's energies favour large dipoles more than r²SCAN's do, so it probably exaggerates differences between layers. The slab's free faces can set its gap. The melt's height is fixed by an assumed volume for each oxide, which the added thickness mostly repeats.", "note": "This is one small glass. Its step scatters from glass to glass by 0.6 to 1.2 V, depending on the layer, so only the mean of many is a prediction. A state's shares are as the DFT code divides it among the atoms, and another division would give other shares.", "zero_of_the_shifts": "The blank only adds HfO₂ to HfO₂, which should shift nothing, yet its vacuum step lies 0.26 ± 0.05 V from that of the stack with no layer, for an unknown cause. So the zero of these shifts is unsure by about that much, and those from the blank were mostly more negative than the measured ones. This layer's mean shift is negative from the blank and positive from the stack with no layer, so the calculation doesn't show which way it moves a threshold.", "threshold_shift_of_all_cells_V": {"mean": -0.151, "standard_error": 0.079, "cells": 128, "mean_from_the_stack_with_no_layer": 0.113}, "r2SCAN": {"vacuum_step_hafnia_less_silica_eV": 0.25, "slab_gap_eV": 2.601, "highest_filled_state_shares": {"O": 0.92, "Si": 0.0, "Hf": 0.04, "Sc": 0.0, "Lu": 0.04}, "lowest_empty_state_shares": {"O": 0.51, "Si": 0.45, "Hf": 0.0, "Sc": 0.0, "Lu": 0.03}, "threshold_shift_V": -2.072, "largest_force_left_eV_per_angstrom": 0.094, "dopants": {"Lu": {"effective_coordination_number": 4.7, "oxygen_bond_angstrom": 2.168, "share_of_its_oxygens_on_Si": 0.68, "share_of_its_oxygens_on_Hf": 0.32}, "Sc": {"effective_coordination_number": 5.09, "oxygen_bond_angstrom": 2.089, "share_of_its_oxygens_on_Si": 0.58, "share_of_its_oxygens_on_Hf": 0.47}}, "Si_O_Si_bridges": 38, "oxygens_on_one_Si": 19, "O_O_bonds": 0}, "structure_from_the_learned_potentials": {"cell_angstrom": [10.5, 10.5, 29.0], "elements": "O O Si O O O O O O Si Si Si Si O O Si O Si O O O Si Si O O Si O O Si O O O O Si O Si Si O O Si O O O O O O O O Si O O O Si O O O O Si Si Si Si O Si Si O O O O O Si O O Hf O O Hf O Hf Hf O O O Hf Hf O O Hf O Hf O Hf O O O Hf O Hf O O O O O Hf O O O O O O O O O O O O O O O O Hf O O Hf Hf O O O Hf O O Hf Hf O O O Hf O O Hf Hf O Hf Hf Hf O Sc O Lu O O O O O Lu Lu Sc O Sc O O Sc O Lu O", "tags": "11001001010010001110111011101010100111100110100101100101011000010011101021212121212121112222221211111221222211121111211111121122221122221221212211111111111111111111", "positions_angstrom": [[9.456, 1.359, 12.453], [4.061, 8.476, 9.936], [0.344, 5.976, 6.308], [9.718, 9.804, 5.497], [4.067, 4.128, 10.668], [4.152, 6.838, 7.995], [7.251, 0.693, 5.381], [10.418, 3.701, 13.044], [0.529, 8.757, 7.616], [6.013, 0.716, 10.996], [0.458, 9.596, 8.988], [3.5, 6.407, 6.568], [6.273, 6.346, 12.398], [6.832, 5.11, 6.858], [0.654, 3.058, 8.04], [5.507, 4.121, 6.727], [5.266, 1.886, 10.191], [7.199, 9.403, 15.599], [7.963, 5.531, 9.248], [6.113, 8.684, 8.001], [2.876, 2.289, 9.142], [4.339, 3.004, 9.524], [8.493, 5.146, 10.734], [4.323, 5.068, 6.112], [0.791, 8.193, 13.383], [2.181, 9.15, 13.324], [4.544, 4.587, 15.394], [5.189, 3.599, 8.235], [1.259, 2.116, 9.193], [5.562, 2.706, 5.855], [9.66, 6.122, 11.208], [8.28, 10.356, 7.585], [5.74, 2.547, 14.73], [6.818, 10.139, 8.268], [4.544, 0.043, 5.465], [9.631, 4.052, 14.506], [3.672, 4.566, 12.196], [4.898, 10.214, 11.616], [6.913, 10.395, 9.865], [5.759, 1.071, 6.018], [3.595, 9.379, 7.616], [5.838, 7.701, 11.609], [8.93, 3.574, 10.886], [9.48, 6.137, 7.238], [2.304, 5.35, 12.231], [8.721, 3.647, 7.589], [3.735, 7.748, 5.606], [10.49, 9.095, 10.363], [0.486, 8.895, 5.982], [0.71, 2.374, 10.693], [10.395, 9.393, 18.01], [1.92, 6.02, 6.786], [4.563, 8.34, 8.42], [7.121, 5.292, 11.573], [1.916, 9.595, 5.537], [4.834, 5.619, 12.795], [0.292, 7.362, 5.412], [4.549, 8.665, 11.466], [4.211, 3.113, 14.756], [8.717, 0.44, 6.113], [3.476, 9.358, 5.987], [0.119, 4.393, 5.83], [10.071, 3.192, 6.824], [9.998, 2.715, 11.772], [9.642, 1.796, 6.112], [0.574, 0.648, 8.612], [6.908, 6.718, 13.801], [3.657, 3.297, 13.231], [3.327, 2.197, 15.754], [8.234, 5.179, 7.726], [6.857, 1.195, 12.234], [5.866, 0.78, 7.614], [6.759, 5.878, 22.092], [6.703, 5.707, 19.922], [5.01, 6.991, 21.801], [6.675, 6.962, 18.21], [6.757, 4.505, 23.564], [5.013, 4.226, 19.488], [1.511, 3.214, 23.192], [5.643, 8.843, 15.325], [3.26, 4.505, 23.563], [5.25, 2.972, 17.629], [8.51, 8.464, 23.188], [3.329, 1.746, 17.698], [1.512, 9.72, 21.605], [9.995, 3.178, 19.179], [8.478, 4.448, 19.442], [7.969, 3.288, 17.425], [3.258, 5.878, 22.09], [3.259, 9.755, 23.564], [10.26, 0.631, 22.088], [10.26, 4.508, 23.565], [3.26, 2.064, 23.619], [6.76, 7.314, 23.617], [1.401, 9.773, 19.422], [1.511, 4.469, 21.608], [10.486, 7.053, 18.41], [10.324, 5.525, 19.969], [5.045, 5.61, 17.999], [5.078, 0.374, 17.842], [10.314, 7.433, 16.389], [8.508, 4.469, 21.609], [8.51, 3.214, 23.192], [7.612, 8.488, 16.918], [10.26, 2.066, 23.616], [3.259, 7.314, 23.614], [5.01, 1.743, 21.802], [10.26, 7.317, 23.616], [1.403, 2.352, 17.953], [10.006, 8.211, 19.98], [8.582, 6.119, 18.183], [8.508, 9.719, 21.604], [8.562, 0.815, 18.09], [10.339, 0.436, 20.049], [6.73, 0.478, 19.946], [3.278, 0.156, 19.908], [8.509, 6.994, 21.8], [3.35, 5.594, 19.965], [6.798, 3.141, 19.73], [6.787, 1.71, 18.273], [1.924, 7.888, 18.891], [6.962, 8.525, 19.483], [9.986, 2.155, 17.186], [6.759, 0.628, 22.091], [3.428, 7.314, 16.218], [3.313, 3.072, 19.354], [10.259, 9.757, 23.558], [1.511, 8.464, 23.188], [5.009, 9.716, 21.607], [1.511, 1.746, 21.801], [8.757, 9.714, 19.428], [1.365, 4.008, 19.415], [5.011, 4.467, 21.606], [6.76, 2.064, 23.618], [6.76, 9.755, 23.563], [5.01, 8.462, 23.19], [1.494, 5.432, 17.985], [8.509, 1.745, 21.8], [3.259, 0.629, 22.092], [3.213, 6.567, 18.118], [1.509, 6.994, 21.799], [5.164, 9.683, 19.528], [10.259, 5.88, 22.092], [5.011, 3.213, 23.19], [9.641, 5.674, 14.351], [3.945, 9.259, 16.413], [4.678, 8.177, 18.292], [10.097, 9.855, 12.385], [8.1, 3.501, 14.53], [2.579, 9.488, 14.851], [7.168, 0.506, 15.666], [2.392, 10.302, 17.445], [3.396, 8.33, 12.565], [0.498, 6.125, 12.748], [5.068, 6.609, 14.993], [7.388, 1.662, 14.024], [10.364, 3.598, 15.834], [8.572, 7.042, 15.439], [8.407, 8.946, 14.536], [1.565, 10.392, 12.515], [6.509, 3.995, 16.11], [10.238, 0.8, 15.802], [0.632, 9.492, 16.063], [6.811, 6.035, 16.226]]}, "structure_after_r2SCAN": {"cell_angstrom": [10.5, 10.5, 29.0], "elements": "O O Si O O O O O O Si Si Si Si O O Si O Si O O O Si Si O O Si O O Si O O O O Si O Si Si O O Si O O O O O O O O Si O O O Si O O O O Si Si Si Si O Si Si O O O O O Si O O Hf O O Hf O Hf Hf O O O Hf Hf O O Hf O Hf O Hf O O O Hf O Hf O O O O O Hf O O O O O O O O O O O O O O O O Hf O O Hf Hf O O O Hf O O Hf Hf O O O Hf O O Hf Hf O Hf Hf Hf O Sc O Lu O O O O O Lu Lu Sc O Sc O O Sc O Lu O", "tags": "11001001010010001110111011101010100111100110100101100101011000010011101021212121212121112222221211111221222211121111211111121122221122221221212211111111111111111111", "positions_angstrom": [[9.605, 1.363, 12.438], [4.126, 8.619, 9.925], [0.344, 5.976, 6.308], [9.718, 9.804, 5.497], [4.204, 4.018, 10.639], [4.152, 6.838, 7.995], [7.251, 0.693, 5.381], [10.688, 3.681, 12.902], [0.529, 8.757, 7.616], [6.117, 0.719, 10.962], [0.458, 9.596, 8.988], [3.5, 6.407, 6.568], [6.483, 6.261, 12.202], [6.832, 5.11, 6.858], [0.654, 3.058, 8.04], [5.507, 4.121, 6.727], [5.131, 1.65, 10.098], [7.651, 9.423, 15.327], [8.018, 5.516, 9.252], [6.113, 8.684, 8.001], [2.914, 2.283, 8.98], [4.365, 2.908, 9.478], [8.669, 5.054, 10.674], [4.323, 5.068, 6.112], [1.152, 8.185, 13.413], [2.531, 9.134, 13.2], [4.874, 4.608, 15.321], [5.189, 3.599, 8.235], [1.318, 2.087, 9.129], [5.562, 2.706, 5.855], [9.829, 6.05, 11.117], [8.28, 10.356, 7.585], [6.086, 2.599, 14.63], [6.818, 10.139, 8.268], [4.544, 0.043, 5.465], [9.98, 4.035, 14.385], [3.882, 4.511, 12.159], [5.302, 10.056, 11.756], [7.013, 10.402, 9.838], [5.759, 1.071, 6.018], [3.595, 9.379, 7.616], [6.0, 7.484, 11.231], [9.161, 3.497, 10.744], [9.48, 6.137, 7.238], [2.53, 5.322, 12.154], [8.721, 3.647, 7.589], [3.735, 7.748, 5.606], [10.543, 9.119, 10.39], [0.486, 8.895, 5.982], [0.912, 2.294, 10.67], [10.887, 9.362, 17.824], [1.92, 6.02, 6.786], [4.563, 8.34, 8.42], [7.324, 5.075, 11.564], [1.916, 9.595, 5.537], [5.061, 5.568, 12.7], [0.292, 7.362, 5.412], [4.813, 8.578, 11.388], [4.546, 3.125, 14.705], [8.717, 0.44, 6.113], [3.476, 9.358, 5.987], [0.119, 4.393, 5.83], [10.071, 3.192, 6.824], [10.196, 2.676, 11.696], [9.642, 1.796, 6.112], [0.574, 0.648, 8.612], [7.159, 6.832, 13.509], [3.897, 3.275, 13.215], [3.736, 2.156, 15.701], [8.234, 5.179, 7.726], [6.966, 1.505, 12.017], [5.866, 0.78, 7.614], [7.286, 5.845, 21.87], [7.202, 5.682, 19.691], [5.537, 6.958, 21.579], [7.158, 6.94, 18.0], [7.285, 4.472, 23.342], [5.513, 4.198, 19.294], [2.038, 3.181, 22.97], [6.098, 8.88, 15.089], [3.788, 4.472, 23.341], [5.699, 2.913, 17.505], [9.037, 8.431, 22.966], [3.818, 1.68, 17.635], [2.04, 9.686, 21.383], [10.461, 3.138, 18.95], [8.958, 4.413, 19.207], [8.406, 3.288, 17.248], [3.786, 5.845, 21.867], [3.786, 9.722, 23.342], [10.787, 0.598, 21.866], [10.787, 4.474, 23.343], [3.787, 2.031, 23.396], [7.287, 7.281, 23.395], [1.909, 9.717, 19.222], [2.038, 4.436, 21.386], [11.003, 6.997, 18.233], [10.821, 5.478, 19.743], [5.573, 5.54, 17.752], [5.6, 0.309, 17.618], [10.792, 7.399, 16.222], [9.035, 4.436, 21.387], [9.037, 3.181, 22.969], [8.082, 8.51, 16.641], [10.787, 2.033, 23.394], [3.786, 7.281, 23.392], [5.537, 1.71, 21.579], [10.787, 7.284, 23.394], [1.877, 2.265, 17.808], [10.542, 8.178, 19.79], [9.072, 6.112, 17.946], [9.035, 9.686, 21.382], [9.048, 0.776, 17.853], [10.863, 0.413, 19.826], [7.246, 0.442, 19.728], [3.806, 0.16, 19.672], [9.036, 6.961, 21.578], [3.915, 5.612, 19.748], [7.301, 3.107, 19.552], [7.285, 1.684, 18.081], [2.438, 7.838, 18.668], [7.499, 8.503, 19.238], [10.49, 2.064, 16.983], [7.286, 0.595, 21.869], [3.859, 7.371, 16.033], [3.78, 3.067, 19.21], [10.786, 9.724, 23.335], [2.038, 8.431, 22.966], [5.536, 9.683, 21.385], [2.038, 1.713, 21.579], [9.284, 9.69, 19.222], [1.833, 3.949, 19.212], [5.538, 4.434, 21.384], [7.288, 2.031, 23.395], [7.288, 9.722, 23.341], [5.537, 8.429, 22.968], [2.015, 5.369, 17.784], [9.037, 1.712, 21.578], [3.786, 0.596, 21.87], [3.719, 6.516, 17.897], [2.037, 6.961, 21.577], [5.698, 9.637, 19.308], [10.786, 5.846, 21.87], [5.538, 3.18, 22.968], [10.002, 5.653, 14.239], [4.441, 9.3, 16.208], [5.212, 8.113, 18.091], [10.316, 9.845, 12.524], [8.443, 3.529, 14.425], [3.067, 9.558, 14.657], [7.654, 0.526, 15.383], [2.888, 10.239, 17.283], [3.685, 8.199, 12.486], [0.756, 6.165, 12.602], [5.464, 6.607, 14.826], [7.684, 1.755, 13.795], [10.774, 3.543, 15.662], [9.048, 7.073, 15.338], [8.851, 8.954, 14.238], [1.848, 10.32, 12.368], [6.895, 4.017, 15.999], [10.776, 0.715, 15.586], [1.188, 9.424, 15.9], [7.272, 6.054, 15.988]]}, "run_times": ["melt and quench of 2 cells with the learned potential PET-MAD, 64 runs (164 atoms): 2,068 to 5,318 s each on 4 vCPUs (AMD EPYC, Intel Xeon).", "r²SCAN relaxation, 128 runs (164 atoms): 130 to 958 s each on 16 vCPUs (AMD EPYC, Intel Xeon).", "HSE06 single point, 4 runs (164 atoms): 495 to 709 s each on 16 vCPUs (AMD EPYC)."]}